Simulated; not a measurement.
{"formula": "Mn2CrSe4", "space_group": "P1", "property": "band gap", "method": {"name": "HSE06, without phonons or spin–orbit coupling", "program": "dft", "known_error": "In our tests on 44 magnetic insulators of 3d metals, HSE06 missed the measured gap, mostly an edge of absorption, by 0.7 eV on average, and was usually too wide."}, "notes": ["Whether the gap is direct is judged in the zone of the magnetic cell, which is twice as large as the crystal's primitive cell and folds its bands.", "HSE06 can open a false gap in a magnetic chalcogenide, pnictide or intermetallic compound of V, Cr, Fe, Co or Ni that is really a metal, or make a real gap far too wide: in one of our tests three times the measured one.", "The remaining notes are on the crystal's structure and ground state.", "r²SCAN can give a metal moments that are too large, or that the real one lacks, and can choose the wrong order."], "caution": "The crystal's structure or ground state is in some doubt; see the notes after the results.", "structure": {"cell": {"a": 6.914, "b": 6.943, "c": 6.862, "alpha": 92.34, "beta": 94.22, "gamma": 92.73}, "sites": [["Cr", "1a", 0, 0, 0], ["Cr", "1a", 0.3521, 0.7991, 0.8608], ["Mn", "1a", 0.1043, 0.3873, 0.8083], ["Mn", "1a", 0.1443, 0.6514, 0.2094], ["Mn", "1a", 0.7376, 0.5947, 0.9522], ["Mn", "1a", 0.9524, 0.7436, 0.601], ["Se", "1a", 0.166, 0.0466, 0.6908], ["Se", "1a", 0.2643, 0.5736, 0.5597], ["Se", "1a", 0.32, -0.0323, 0.1781], ["Se", "1a", 0.3958, 0.4825, 0.029], ["Se", "1a", 0.692, 0.9039, 0.7832], ["Se", "1a", 0.7823, 0.4253, 0.6416], ["Se", "1a", 0.8316, 0.8129, 0.251], ["Se", "1a", 0.9312, 0.3457, 0.1161]], "relaxed_in": "r²SCAN", "starting_structure": "a guess, made by putting other elements into a known structure and scaling its cell"}, "values": {"band_gap_eV": 0.24, "gap_type": "indirect", "least_direct_gap_eV": 0.35}, "ground_state": {"method": "r²SCAN", "program": "dft", "energy_above_hull_meV_per_atom": 136, "band_gap_eV": 0.0, "magnetic_order": "antiferromagnetic"}, "notes_on_the_results": {"notes": ["The remaining notes are on the crystal's structure and ground state.", "The crystal's relaxation moved far from the starting structure.", "Another structure of this formula, one built by analogy with a form of Mn₂CrO₄, in space group Imma, lies 116 meV per atom below the crystal.", "The ground state's bands, in r²SCAN, touch or overlap only slightly, and that functional can close a real gap."]}, "run_times": {"this_property": ["HSE06 single point with band energies, 3 runs (28 atoms, 12 k-points, spin-polarised): from 2.7 min (bands at 8 k-points) to 3.7 min (bands at 14 k-points) on 32 vCPUs (AMD EPYC), summing to 9.8 min.", "PBEsol+U single point, 2 runs (28 atoms, 8 k-points, spin-polarised): 22 to 24 s each on 4 vCPUs (AMD EPYC).", "PBEsol+U search for the lowest filling of the orbitals (28 atoms, 8 k-points, spin-polarised, light settings): 47 s on 4 vCPUs (AMD EPYC).", "Together these used 5.3 vCPU-hours."]}}